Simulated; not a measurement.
{"property": "binding energies and charge levels of a defect pair", "host": "diamond", "formula": "C", "space_group": "Fd-3m", "defect": "Al on a site of C next to a vacancy of C", "symbol": "Al_C–v_C", "method": "The defects' values and the gaps are calculated by DFT, and not measured. The main ones are the hybrid HSE06's, with r²SCAN's beside them where those were obtained. The program is the DFT code, a plane-wave PAW code, at 420 eV, with one mean-value k-point in each supercell. In every functional the cell is held at r²SCAN's lattice, and the host's sites and the distances between them are r²SCAN's. At each charge r²SCAN relaxed many starts in the small cell (sites, bonds made or broken, spins and random moves), and the best of those in the main cell. HSE06 then relaxed the best few at the charges that might be stable, with further starts where a carrier might settle on one atom. In the main cell the lowest states' energies add r²SCAN's change from that k-point to a 2×2×2 mesh. Charged cells have Kumagai and Oba's correction (Phys. Rev. B 89, 195205), by our own code, with the static permittivity. Band edges are the perfect crystal's in the same functional, a hybrid's from a coarse mesh plus r²SCAN's change to a fine one, and they aren't shifted to the measured gap. As a check of the size, r²SCAN's lowest structures were relaxed again in the large cell. There is no spin–orbit coupling, dispersion term or vibrational energy. Each run's spin is collinear and fixed. Open shells with no net spin were tried only on dangling bonds in a covalent crystal, or where some moments had turned over by themselves. Holes on separate anions were mostly tried only with parallel spins, so their net spin is undecided.", "known_error": "Against 60 measured levels of pairs, most of them in Si and none a deep one in an oxide, this method's HSE06 missed by 0.09 eV on average and by at most 0.42, so close levels or spins may be in the wrong order, and 14 of the 60 came out metastable or at or beyond a band's edge. Against 18 measured binding energies HSE06 missed by 0.21 eV on average and by at most 0.74, nearly always binding too strongly. Other functionals' values weren't checked against measurements. Levels in wide-gap oxides and nitrides are probably less sure, since they move with the share of exact exchange. The large cell moved about 95% of r²SCAN's levels and bindings by 0.09 eV or less, though it tends to move a layered host's further. Searching 61 defects again, with three times the random moves, found a lower state in HSE06 for 5 of them, by 0.2 to 0.5 eV, and at 7 of 183 stable charges.", "definitions": "The two parts are nearest neighbours of their kinds of site, and an interstitial lies beside its partner or on an atom beside it. A binding energy is the separate parts' energy less the pair's, so it's positive where they attract. At a fixed charge the parts share it in the cheapest way that their counted states allow, which may leave a hole (h⁺) or an electron (e⁻) to the crystal. At a given Fermi level each has its own stable charge, and electrons come and go at that level. A neutral defect is the lowest of its neutral state and its charged ones with their carriers given to the crystal, at the band's edge or self-trapped. Each charge has the lowest sites, shape and spin that were found for it, so a level may join states on unlike sites. Levels are thermodynamic. Stable charges, structures and unlabelled values are HSE06's. A level at or just beyond an edge is of a localised state, and may lie inside the real gap, above all where HSE06's is too narrow. Another functional's values are for the same charges, from its own valence band, and may lie outside its own gap. They're left out where no such state was obtained in it, or its lowest isn't counted. A state isn't counted if a carrier has over 30% of its weight spread on the far half of the atoms, so shallow, hydrogen-like levels are missing, and such a donor or acceptor shows as charged across the gap. Nor is one in which the host breaks down at an extreme charge, by joining its anions with more holes than the parts bring or by further atoms leaving their sites, though most that have a milder charge's shape do count, as do most pairs with v_O at +2. Such states weren't searched in full. A state's energy is its cell's less the perfect cell's, with its electrons exchanged at the valence band's top and no reservoir for its atoms. Its nearest atoms are in Å from its middle. An atom's moment is the spin in its share of the cell, which can be a neighbour's dangling bond's. A small v is a vacancy.", "notes_with_values_in_HSE06_unless_they_name_another_method": ["Some of these results are doubtful; see the notes after them."], "band_gap_eV": {"HSE06": 5.3, "r2SCAN": 4.36}, "binding_energies": {"at_fixed_charge": [{"reaction": "Al_C(0) + v_C(+1) → Al_C–v_C(+1)", "binding_eV": {"HSE06": 6.97, "r2SCAN": 7.09, "r2SCAN_in_the_large_cell": 7.07}}, {"reaction": "Al_C(0) + v_C(0) → Al_C–v_C(0)", "binding_eV": {"HSE06": 7.21, "r2SCAN": 7.16, "r2SCAN_in_the_large_cell": 7.13}}, {"reaction": "Al_C(-1) + v_C(0) → Al_C–v_C(-1)", "binding_eV": {"HSE06": 6.78, "r2SCAN": 6.73, "r2SCAN_in_the_large_cell": 6.72}}, {"reaction": "Al_C(-1) + v_C(-1) → Al_C–v_C(-2)", "binding_eV": {"HSE06": 6.19, "r2SCAN": 6.11, "r2SCAN_in_the_large_cell": 6.08}}, {"reaction": "Al_C(-1) + v_C(-2) → Al_C–v_C(-3)", "binding_eV": {"HSE06": 7.3, "r2SCAN": 7.04, "r2SCAN_in_the_large_cell": 6.96}}], "by_fermi_level_in_HSE06": [{"fermi_level": "the valence band's top", "reaction": "Al_C(+1) + v_C(+2) + 2 e⁻ → Al_C–v_C(+1)", "binding_eV": {"HSE06": 6.59}}, {"fermi_level": "mid-gap", "reaction": "Al_C(-1) + v_C(-1) → Al_C–v_C(-1) + e⁻", "binding_eV": {"HSE06": 6.38}}, {"fermi_level": "the conduction band's bottom", "reaction": "Al_C(-1) + v_C(-2) → Al_C–v_C(-3)", "binding_eV": {"HSE06": 7.3}}], "between_neutral_defects_in_HSE06": {"binding_eV": {"HSE06": 7.21}, "with_their_carriers_in_the_crystal": []}}, "stable_charges_in_HSE06": [1, 0, -1, -2, -3], "charge_transition_levels": [{"transition": "(+1/0)", "above_valence_band_eV": {"HSE06": 0.5, "r2SCAN": 0.31, "r2SCAN_in_the_large_cell": 0.34}, "below_conduction_band_in_HSE06_eV": 4.8}, {"transition": "(0/-1)", "above_valence_band_eV": {"HSE06": 1.31, "r2SCAN": 1.0, "r2SCAN_in_the_large_cell": 1.0}, "below_conduction_band_in_HSE06_eV": 4.0}, {"transition": "(-1/-2)", "above_valence_band_eV": {"HSE06": 2.84, "r2SCAN": 2.41, "r2SCAN_in_the_large_cell": 2.43}, "below_conduction_band_in_HSE06_eV": 2.47}, {"transition": "(-2/-3)", "above_valence_band_eV": {"HSE06": 3.68, "r2SCAN": 3.29, "r2SCAN_in_the_large_cell": 3.32}, "below_conduction_band_in_HSE06_eV": 1.62}], "parts_alone": {"Al_C": {"stable_charges_in_HSE06": [1, 0, -1], "charge_transition_levels": [{"transition": "(+1/0)", "above_valence_band_eV": {"HSE06": 0.09, "r2SCAN": -0.12, "r2SCAN_in_the_large_cell": -0.05}, "below_conduction_band_in_HSE06_eV": 5.22}, {"transition": "(0/-1)", "above_valence_band_eV": {"HSE06": 0.88, "r2SCAN": 0.57, "r2SCAN_in_the_large_cell": 0.6}, "below_conduction_band_in_HSE06_eV": 4.43}]}, "v_C": {"stable_charges_in_HSE06": [2, 1, 0, -1, -2], "charge_transition_levels": [{"transition": "(+2/+1)", "above_valence_band_eV": {"HSE06": 0.28, "r2SCAN": -0.13, "r2SCAN_in_the_large_cell": -0.12}, "below_conduction_band_in_HSE06_eV": 5.02}, {"transition": "(+1/0)", "above_valence_band_eV": {"HSE06": 0.75, "r2SCAN": 0.38, "r2SCAN_in_the_large_cell": 0.4}, "below_conduction_band_in_HSE06_eV": 4.55}, {"transition": "(0/-1)", "above_valence_band_eV": {"HSE06": 2.24, "r2SCAN": 1.79, "r2SCAN_in_the_large_cell": 1.8}, "below_conduction_band_in_HSE06_eV": 3.06}, {"transition": "(-1/-2)", "above_valence_band_eV": {"HSE06": 4.79, "r2SCAN": 4.21, "r2SCAN_in_the_large_cell": 4.19}, "below_conduction_band_in_HSE06_eV": 0.52}]}}, "states": [{"method": "HSE06, with r²SCAN's change to the finer mesh in its energy", "charge": 2, "stable_for_fermi_levels_eV": null, "net_spin_μB": 1, "structure": "One Al lies about midway between a 4-fold site of C and a 4-fold site of C, both empty, with 10 C at 2.04 to 2.64 Å. Its largest moments, in μB, are -0.31 on C, 0.29 on C, 0.28 on C and 0.28 on C. With opposed moments it may be a broken-symmetry stand-in, in which case the true spin state and the gaps to other spins may differ.", "energy_eV": {"HSE06": -27.962}, "of_which_Kumagai_Oba_correction_eV": 0.948}, {"method": "HSE06, with r²SCAN's change to the finer mesh in its energy", "charge": 1, "stable_for_fermi_levels_eV": [0.0, 0.5], "net_spin_μB": 0, "structure": "One Al lies about midway between a 4-fold site of C and a 4-fold site of C, both empty, with 6 C at 2.04 to 2.05 Å.", "energy_eV": {"HSE06": -28.598}, "of_which_Kumagai_Oba_correction_eV": 0.202, "nearest_atoms": ["Al 0.00 0.00 0.00", "C -1.39 0.55 1.39", "C -1.39 -1.39 -0.55", "C 1.39 -0.55 -1.39", "C 0.55 -1.39 1.39", "C -0.55 1.39 -1.39", "C 1.40 1.39 0.55"]}, {"method": "HSE06, with r²SCAN's change to the finer mesh in its energy", "charge": 0, "stable_for_fermi_levels_eV": [0.5, 1.31], "net_spin_μB": 1, "structure": "One Al lies about midway between a 4-fold site of C and a 4-fold site of C, both empty, with 6 C at 1.96 to 2.08 Å. Its largest moments, in μB, are 0.35 on C, 0.32 on C, 0.32 on C, -0.22 on C, -0.15 on C and 0.12 on C.", "energy_eV": {"HSE06": -28.096}, "of_which_Kumagai_Oba_correction_eV": 0, "nearest_atoms": ["Al 0.00 0.00 0.00", "C -1.32 1.33 0.57", "C -1.32 -0.59 -1.39", "C 0.59 1.34 -1.39", "C -0.50 -1.43 1.41", "C 1.43 0.50 1.41", "C 1.43 -1.42 -0.52"]}, {"method": "HSE06, with r²SCAN's change to the finer mesh in its energy", "charge": -1, "stable_for_fermi_levels_eV": [1.31, 2.84], "net_spin_μB": 2, "structure": "One Al lies about midway between a 4-fold site of C and a 4-fold site of C, both empty, with 6 C at 2.02 Å. Its largest moments, in μB, are 0.24 on C, 0.24 on C, 0.24 on C, 0.24 on C, 0.24 on C and 0.24 on C.", "energy_eV": {"HSE06": -26.788}, "of_which_Kumagai_Oba_correction_eV": 0.351, "nearest_atoms": ["Al 0.00 0.00 0.00", "C 1.37 0.55 1.37", "C 0.55 1.37 -1.37", "C 1.37 -1.38 -0.55", "C -1.38 1.37 0.55", "C -0.55 -1.38 1.37", "C -1.38 -0.55 -1.37"]}, {"method": "HSE06, with r²SCAN's change to the finer mesh in its energy", "charge": -2, "stable_for_fermi_levels_eV": [2.84, 3.68], "net_spin_μB": 1, "structure": "One Al lies about midway between a 4-fold site of C and a 4-fold site of C, both empty, with 6 C at 2.00 to 2.02 Å. Its largest moments, in μB, are 0.19 on C, 0.19 on C, 0.17 on C and 0.17 on C.", "energy_eV": {"HSE06": -23.951}, "of_which_Kumagai_Oba_correction_eV": 1.3, "nearest_atoms": ["Al 0.00 0.00 0.00", "C 1.36 -1.36 -0.55", "C -1.36 1.36 0.55", "C 1.36 0.55 1.38", "C -1.36 -0.55 -1.38", "C 0.55 1.36 -1.38", "C -0.55 -1.36 1.38"]}, {"method": "HSE06, with r²SCAN's change to the finer mesh in its energy", "charge": -3, "stable_for_fermi_levels_eV": [3.68, 5.3], "net_spin_μB": 0, "structure": "One Al lies about midway between a 4-fold site of C and a 4-fold site of C, both empty, with 6 C at 2.00 Å.", "energy_eV": {"HSE06": -20.271}, "of_which_Kumagai_Oba_correction_eV": 2.848, "nearest_atoms": ["Al 0.00 0.00 0.00", "C -1.36 -0.56 1.36", "C -1.36 1.36 -0.56", "C 0.56 1.36 1.36", "C 1.36 -1.36 0.56", "C -0.56 -1.36 -1.36", "C 1.36 0.56 -1.36"]}], "search": {"charges_tried": [-5, -4, -3, -2, -1, 0, 1, 2, 3], "r2SCAN_relaxations_in_the_small_cell": 256, "r2SCAN_relaxations_in_the_main_cell": 17, "HSE06_relaxations": 7}, "host_crystal": {"lattice": "relaxed in r²SCAN", "primitive_cell_Å": ["0.0000 1.7800 -1.7800", "-1.7800 -1.7800 0.0000", "0.0000 1.7800 1.7800"], "atoms_Å": ["C -1.3350 0.4450 -1.3350", "C -0.4450 1.3350 1.3350"], "static_permittivity_in_r2SCAN_xx_yy_zz": [5.8, 5.8, 5.8], "supercells": {"small": {"atoms": 96, "nearest_image_Å": 8.7}, "main": {"atoms": 216, "nearest_image_Å": 10.7, "matrix": [[-3, 0, 3], [-3, 0, -3], [-3, -6, -3]], "k_point": [0.23, -0.23, -0.25]}, "large": {"atoms": 512, "nearest_image_Å": 14.2}}}, "notes_on_the_results": {"notes_with_values_in_HSE06_unless_they_name_another_method": ["Al_C–v_C(-3) has a charge correction of 2.8 eV, so its energy is less sure.", "v_C(0) has another spin within 0.1 eV, so its spin is undecided."]}, "run_times": ["search of many r²SCAN relaxations, four at a time, in the small cell, 14 runs (95 to 96 atoms): 88 to 811 s each on 16 vCPUs (AMD EPYC).", "r²SCAN relaxation, in the main cell, 21 runs: 28 to 141 s each on 8 vCPUs (AMD EPYC).", "HSE06 band edges, in the primitive cell (2 atoms): 8 s on 32 vCPUs (AMD EPYC).", "r²SCAN band edges, in the primitive cell, 2 runs (2 atoms): 6 to 27 s each on 32 vCPUs (AMD EPYC).", "HSE06 relaxation, in the main cell, 8 runs: 4 to 15 s each on one H100.", "r²SCAN single point, in the main cell on 2×2×2 k-points, 17 runs: 36 to 151 s each on 16 vCPUs (AMD EPYC, Intel Xeon).", "r²SCAN single point, in the main cell, 7 runs: 26 to 195 s each on 8 vCPUs (AMD EPYC, Intel Xeon).", "r²SCAN relaxation, in the large cell: 44 s on 32 vCPUs (AMD EPYC).", "r²SCAN relaxation, in the large cell, 5 runs: 5 to 14 s each on one H100."]}